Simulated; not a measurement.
{"formula": "MnNiSb", "space_group": "F-43m", "property": "sound speeds, the Debye temperature, and rough estimates of the thermal conductivity", "method": {"name": "Christoffel's equation for sound, starting from the crystal as relaxed in r²SCAN+rVV10", "program": "dft", "run_in": "r²SCAN+rVV10", "by_quantity": ["Debye temperature, longitudinal speed of sound, transverse speed of sound: r²SCAN+rVV10, from the elastic constants"], "in_general": "The elastic constants, from strained cells in the ground state's own method, give the speeds and the Debye temperature. Cahill's model gives the conductivity of a glass, and Slack's formula a rough one for the crystal, with no scattering calculated and the anharmonicity guessed from Poisson's ratio. In our test on 51 measured crystals, with r²SCAN's elastic constants, Slack's was typically off by a factor of 2.6, either way. The ground state's own program gives the stresses. Our own scripts fit the elastic constants to them, and apply the published formulas."}, "structure": {"cell": {"a": 5.865}, "sites": [["Mn", "4a", 0, 0, 0], ["Ni", "4c", 0.25, 0.25, 0.25], ["Sb", "4b", 0.5, 0.5, 0.5]], "relaxed_in": "r²SCAN+rVV10", "starting_structure": "a measured one from the Crystallography Open Database"}, "values": {"longitudinal_sound_speed_of_a_polycrystal_in_km/s": 5.0, "shear_sound_speed_of_a_polycrystal_in_km/s": 2.73, "Debye_mean_of_the_sound_speeds_in_km/s": 3.05, "highest_sound_speed_in_any_direction_in_km/s": 5.06, "lowest_sound_speed_in_any_direction_in_km/s": 2.61, "acoustic_impedance_of_a_polycrystal_in_MRayl": 38.7, "Debye_temperature_from_the_elastic_constants_in_K": 354, "least_lattice_thermal_conductivity_at_300_K_by_Cahill's_model_in_W/(m_K)": 0.81, "lattice_thermal_conductivity_at_300_K_by_Slack's_formula_in_W/(m_K)": null}, "notes_on_the_results": {"notes": ["Sound, from the elastic constants by the DFT code's r²SCAN+rVV10: in a polycrystal 5.00 km/s lengthwise and 2.73 in shear, from a bulk modulus of 116 GPa, a shear modulus of 57.9 GPa and a density of 7.75 g/cm³. Its acoustic impedance is 38.7 MRayl.", "The three waves' speeds in km/s are 4.91, 2.82 and 2.82 along a. Over all directions they range from 2.61 to 5.06.", "Debye temperature: 354 K, from a mean speed of 3.05 km/s, which is over the single crystal's directions and weights the slowest waves most.", "Cahill's model gives 0.81 W/(m K) at 300 K for the conductivity that its lattice would have as a glass, which is roughly the least that it could have.", "In r²SCAN+rVV10 it is a metal, whose electrons carry and scatter heat, so Slack's estimate is left out."]}, "run_times": {"this_calculation": ["r²SCAN+rVV10 relaxation in a fixed cell for the elastic constants, 3 runs (3 atoms, 18×18×18 k-mesh, spin-polarised): from 23 s (1 step) to 3.4 min (4 steps) on 16 vCPUs, summing to 6.5 min."]}}